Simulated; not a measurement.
{"material": "amorphous Nb₂O₅ on monolayer WSe₂", "family": "amorphous insulators on monolayer channels", "design": {"channel": "WSe2", "host": "Nb", "guest": null, "share": 0.5, "nitrogen": 0}, "what": "one periodic stack of amorphous Nb₂O₅ and monolayer WSe₂, with two interfaces", "formula": "Nb34W12H8O89Se24", "method": "A stack is periodic, with one perfect trigonal prismatic sheet of 12 formula units between the two faces of a film of the insulator. The film was melted and quenched alone by the learned potential PET-MAD, with every mass set to 25 u, and four hydrogens on each face, which extra anions balance (two H₂O in an oxide). Restraints kept it within 21 Å, the anions apart, and each hydrogen on an anion near its face. That potential, with D3's dispersion, laid the sheet on the film and set the stack's height. Then r²SCAN+rVV10 relaxed its atoms for up to about eight steps at Γ, and r²SCAN at one other k-point lined up the sheet and the film's middle by the potentials at their atoms. The insulator's edges are medians over 6 cells of the glass alone, which PET-MAD quenched and r²SCAN relaxed. They are from PBE0 with 1/ε∞ of exact exchange, in one snapshot of PET-MAD's zero-point and 300 K vibrations. The sheet is cut from the 2H crystal, as r²SCAN+rVV10 relaxes that. Its edges are the free sheet's in HSE06, each moved as spin–orbit coupling moves r²SCAN's. The code is our DFT code, but for the crystal, the spin–orbit shifts and the glass's ε∞, which are VASP's.", "check_against_measurements": {"summary": "This method failed its check, against 20 barriers for holes by photoemission on MoS₂ and WS₂ of one or more layers. A change of insulator was 1.31 eV off (root mean square), where 0.5 was allowed and predicting no change gives 1.28. The values were 1.0 eV off, and the worst, one each of TiO₂ and ZnO, 2.5 eV. Three changes of channel on silica were 0.95 eV off, against 0.57. Six conduction edges by internal photoemission were from 0.4 eV too low to 1.4 eV too high. These figures are from before hydrogen was tethered to the anions in the melt. The channel's gap, which the barrier for electrons subtracts, is unchecked, as are the density, the permittivity and the bonds.", "properties": {}}, "caveats": ["The barriers rest on the dipoles of the film's faces, which the potential and the assumed amount of hydrogen set, and the standard errors leave that out. The potential feels no long-range field, and nothing keeps a film unpolarised. So a stack's barriers are for the film's middle, between faces whose own can differ by 2 eV. An insulator that is grown on a sheet may meet it quite differently, and its screening of the sheet's gap isn't included.", "A stack has a gap if r²SCAN gives it over 0.3 eV at its one k-point. The others are averaged in, and the mean is unsound if they are the majority.", "By our own rule, a cell is partly crystallised if its cations' strongest Bragg peak is over half a perfect crystal's. Glassy ones have 0.15 to 0.4 of it, and some lie between.", "The hybrid's gaps of these glasses can miss those of real films by about 2 eV either way. Silica's is 9.9 eV against a measured 8.9 (Afanas'ev and Stesmans, 2000).", "The quick quench leaves defects in some films, such as molecules of water, or silicon with under four anions."], "this_stack": {"electron_barrier_ev": -0.68, "hole_barrier_ev": 4.185, "r2scan_gap_at_one_k_point_ev": 0.704}, "mean_of_all_stacks": {"electron_barrier_ev": -0.594, "hole_barrier_ev": 4.099, "percent_with_a_gap": 100.0}, "partly_crystallised": false, "strongest_bragg_peak_of_the_cations": 0.257, "closest_pair_across_without_hydrogen": {"atoms": "Se–O", "angstrom": 2.92}, "hydrogens_on_no_anion": 0, "oxygens_with_two_or_more_hydrogens": 2, "quench_ps": 14.7, "structure_from_learned_potential": {"lattice_angstrom": [[11.424, 0.0, 0.0], [-5.712, 9.894, 0.0], [0.0, 0.0, 26.27]], "sites_fractional": [["W", 0.132, 0.6415, 0.0654], ["Se", 0.7989, 0.3077, 0.0023], ["Se", 0.7993, 0.3084, 0.1294], ["W", 0.2994, 0.9757, 0.0657], ["Se", 0.9652, 0.6419, 0.0024], ["Se", 0.9661, 0.6419, 0.129], ["W", 0.1324, 0.1418, 0.0657], ["Se", 0.7954, 0.807, 0.0045], ["Se", 0.799, 0.8083, 0.1301], ["W", 0.2996, 0.4759, 0.0652], ["Se", 0.9645, 0.1399, 0.0026], ["Se", 0.9668, 0.1423, 0.1294], ["W", 0.4657, 0.8084, 0.0664], ["Se", 0.1318, 0.4745, 0.0022], ["Se", 0.1323, 0.4747, 0.1283], ["W", 0.4666, 0.3093, 0.0657], ["Se", 0.1322, 0.9746, 0.0029], ["Se", 0.1319, 0.9748, 0.1286], ["W", 0.631, 0.6409, 0.0671], ["Se", 0.2993, 0.3083, 0.0022], ["Se", 0.2996, 0.3099, 0.1281], ["W", 0.798, 0.9749, 0.0668], ["Se", 0.467, 0.6429, 0.0026], ["Se", 0.4637, 0.6409, 0.1296], ["W", 0.6327, 0.1419, 0.0661], ["Se", 0.2998, 0.8086, 0.0026], ["Se", 0.298, 0.8087, 0.1287], ["W", 0.799, 0.4745, 0.0659], ["Se", 0.4666, 0.1421, 0.0025], ["Se", 0.4653, 0.1423, 0.1291], ["W", 0.9645, 0.8078, 0.0659], ["Se", 0.6329, 0.4763, 0.0027], ["Se", 0.6327, 0.4744, 0.1297], ["W", 0.9649, 0.3076, 0.0657], ["Se", 0.632, 0.9745, 0.0034], ["Se", 0.6316, 0.9753, 0.13], ["O", 0.6209, 0.8833, 0.7873], ["Nb", 0.7165, 0.5609, 0.767], ["Nb", 0.5488, 0.0204, 0.496], ["O", 0.3916, 0.2827, 0.6982], ["O", 0.7734, 0.0911, 0.7394], ["O", 0.1244, 0.6117, 0.4079], ["O", 0.3853, 0.6112, 0.8489], ["O", 0.406, 0.4658, 0.565], ["O", 0.6198, 0.1219, 0.8118], ["O", 0.1693, 0.7931, 0.6039], ["Nb", 0.1575, 0.4651, 0.3917], ["O", 0.5405, 0.5249, 0.7948], ["Nb", 0.1554, 0.1374, 0.5037], ["O", 0.3355, 0.4127, 0.2682], ["O", 0.8612, 0.2656, 0.5663], ["Nb", 0.5441, 0.2543, 0.6636], ["Nb", 0.8323, 0.0258, 0.4679], ["O", 0.2071, 0.0599, 0.4426], ["O", 0.436, 0.6595, 0.7469], ["Nb", 0.2258, 0.4524, 0.8236], ["Nb", 0.2333, 0.2063, 0.7403], ["Nb", 0.5359, 0.9795, 0.7536], ["O", 0.2836, 0.5847, 0.3324], ["O", 0.6913, 0.3251, 0.6215], ["Nb", 0.3973, 0.3915, 0.4145], ["O", 0.9296, 0.526, 0.5839], ["O", 0.7337, 0.8514, 0.4325], ["Nb", 0.0569, 0.5629, 0.4762], ["O", 0.0479, 0.8679, 0.8214], ["Nb", 0.761, 0.7966, 0.3584], ["Nb", 0.697, 0.2818, 0.7744], ["Nb", 0.8811, 0.8372, 0.8542], ["O", 0.7376, 0.663, 0.3104], ["O", 0.5655, 0.7076, 0.513], ["O", 0.5765, 0.1484, 0.7185], ["O", 0.8752, 0.4476, 0.4882], ["O", 0.9492, 0.1122, 0.4042], ["O", 0.7286, 0.1039, 0.4362], ["O", 0.9372, 0.0957, 0.6251], ["Nb", 0.7488, 0.7337, 0.6414], ["O", 0.3516, 0.5625, 0.4286], ["O", 0.229, 0.0453, 0.5398], ["O", 0.6383, 0.1938, 0.5235], ["Nb", 0.2871, 0.9738, 0.5936], ["O", 0.9132, 0.7957, 0.3911], ["Nb", 0.8193, 0.97, 0.7575], ["O", 0.939, 0.8821, 0.9156], ["Nb", 0.6421, 0.1586, 0.3822], ["Nb", 0.2239, 0.2225, 0.2809], ["O", 0.7051, 0.6333, 0.5804], ["O", 0.7131, 0.33, 0.3844], ["O", 0.3895, 0.5016, 0.6624], ["O", 0.9802, 0.9606, 0.4788], ["O", 0.4076, 0.952, 0.5423], ["O", 0.1677, 0.6107, 0.5336], ["O", 0.2329, 0.3426, 0.3756], ["O", 0.4523, 0.2944, 0.6089], ["Nb", 0.3227, 0.34, 0.6279], ["Nb", 0.4285, 0.5719, 0.3103], ["O", 0.7469, 0.7545, 0.7786], ["O", 0.2558, 0.3127, 0.7967], ["Nb", 0.4385, 0.6932, 0.6748], ["Nb", 0.3359, 0.0666, 0.3825], ["O", 0.7943, 0.6357, 0.846], ["Nb", 0.0244, 0.5406, 0.7456], ["O", 0.7011, 0.9852, 0.5171], ["O", 0.6801, 0.402, 0.8151], ["O", 0.723, 0.039, 0.8915], ["O", 0.038, 0.5568, 0.6773], ["Nb", 0.0199, 0.0081, 0.6621], ["Nb", 0.0027, 0.2443, 0.5816], ["Nb", 0.5448, 0.6871, 0.8074], ["O", 0.5655, 0.7268, 0.3662], ["O", 0.2594, 0.6671, 0.2355], ["O", 0.4336, 0.0682, 0.639], ["O", 0.5101, 0.8836, 0.6933], ["O", 0.8238, 0.8931, 0.6921], ["O", 0.9883, 0.1623, 0.5117], ["O", 0.5211, 0.7005, 0.2582], ["O", 0.6503, 0.3855, 0.722], ["O", 0.1825, 0.2385, 0.5715], ["O", 0.492, 0.4786, 0.3513], ["O", 0.0866, 0.4112, 0.4574], ["O", 0.5954, 0.7542, 0.6335], ["O", 0.0306, 0.0678, 0.7361], ["O", 0.8317, 0.949, 0.3229], ["O", 0.8941, 0.6001, 0.7581], ["O", 0.4766, 0.8439, 0.4542], ["O", 0.8831, 0.3619, 0.7676], ["O", 0.1967, 0.8837, 0.3882], ["O", 0.3631, 0.9201, 0.7718], ["O", 0.7088, 0.6154, 0.6938], ["Nb", 0.5641, 0.544, 0.5317], ["O", 0.4763, 0.0814, 0.3407], ["O", 0.4839, 0.0718, 0.4365], ["O", 0.256, 0.1202, 0.3309], ["O", 0.8933, 0.9994, 0.8248], ["O", 0.0052, 0.3505, 0.3512], ["O", 0.6413, 0.4245, 0.5273], ["Nb", 0.9219, 0.1591, 0.3402], ["O", 0.1459, 0.4755, 0.7655], ["O", 0.2796, 0.2991, 0.4753], ["O", 0.2326, 0.1499, 0.2249], ["Nb", 0.163, 0.8777, 0.769], ["O", 0.6686, 0.7795, 0.8706], ["O", 0.1465, 0.702, 0.779], ["O", 0.2924, 0.6724, 0.6411], ["O", 0.1875, 0.04, 0.6369], ["Nb", 0.7613, 0.3709, 0.5497], ["O", 0.1637, 0.2365, 0.6732], ["O", 0.7499, 0.1323, 0.3296], ["O", 0.4341, 0.2557, 0.407], ["O", 0.0782, 0.8674, 0.7113], ["O", 0.0492, 0.7374, 0.4786], ["O", 0.109, 0.4199, 0.6079], ["O", 0.5483, 0.5283, 0.4548], ["O", 0.109, 0.3866, 0.8717], ["O", 0.9319, 0.85, 0.6196], ["O", 0.2678, 0.0811, 0.7684], ["Nb", 0.0587, 0.8682, 0.4362], ["Nb", 0.1069, 0.5951, 0.6048], ["Nb", 0.5202, 0.7149, 0.4441], ["O", 0.0407, 0.1801, 0.2854], ["H", 0.4588, 0.7205, 0.2399], ["H", 0.2331, 0.6409, 0.2706], ["H", 0.713, 0.5716, 0.3196], ["H", 0.1999, 0.5889, 0.2155], ["H", 0.8129, 0.0752, 0.8776], ["H", 0.6783, 0.0682, 0.8672], ["H", 0.6703, 0.8635, 0.8816], ["H", 0.7851, 0.5653, 0.8685]]}, "structure_after_r2scan": {"lattice_angstrom": [[11.424, 0.0, 0.0], [-5.712, 9.894, 0.0], [0.0, 0.0, 26.27]], "sites_fractional": [["W", 0.1154, 0.6399, 0.071], ["Se", 0.7818, 0.3051, 0.0078], ["Se", 0.7828, 0.3063, 0.1349], ["W", 0.2828, 0.9734, 0.0718], ["Se", 0.9489, 0.64, 0.0073], ["Se", 0.949, 0.6397, 0.1347], ["W", 0.116, 0.1396, 0.0713], ["Se", 0.7806, 0.8058, 0.0085], ["Se", 0.7827, 0.8059, 0.1352], ["W", 0.2828, 0.4736, 0.0704], ["Se", 0.9484, 0.1381, 0.0077], ["Se", 0.9497, 0.1395, 0.1352], ["W", 0.4488, 0.8061, 0.0718], ["Se", 0.1148, 0.4726, 0.0074], ["Se", 0.1159, 0.4726, 0.134], ["W", 0.4494, 0.3063, 0.0711], ["Se", 0.1174, 0.9735, 0.0082], ["Se", 0.1148, 0.9724, 0.1349], ["W", 0.6156, 0.6392, 0.0716], ["Se", 0.2825, 0.3061, 0.0073], ["Se", 0.2832, 0.3083, 0.1338], ["W", 0.782, 0.9727, 0.0718], ["Se", 0.4502, 0.6409, 0.0075], ["Se", 0.4489, 0.6387, 0.1347], ["W", 0.6153, 0.1393, 0.0718], ["Se", 0.2829, 0.8069, 0.008], ["Se", 0.2817, 0.8063, 0.135], ["W", 0.7828, 0.4728, 0.0712], ["Se", 0.4492, 0.1392, 0.0079], ["Se", 0.449, 0.1404, 0.1353], ["W", 0.949, 0.8064, 0.0711], ["Se", 0.6162, 0.4733, 0.0077], ["Se", 0.6159, 0.4723, 0.1349], ["W", 0.9485, 0.305, 0.0711], ["Se", 0.6149, 0.9724, 0.0085], ["Se", 0.6153, 0.9726, 0.1355], ["O", 0.6286, 0.8791, 0.7852], ["Nb", 0.7374, 0.5577, 0.7673], ["Nb", 0.5497, 0.0209, 0.4929], ["O", 0.4038, 0.29, 0.695], ["O", 0.7928, 0.1055, 0.7437], ["O", 0.104, 0.6028, 0.4124], ["O", 0.3997, 0.6239, 0.843], ["O", 0.4033, 0.4582, 0.5594], ["O", 0.642, 0.128, 0.8116], ["O", 0.1801, 0.7996, 0.6005], ["Nb", 0.1505, 0.4658, 0.3959], ["O", 0.5657, 0.5227, 0.8003], ["Nb", 0.1522, 0.133, 0.5025], ["O", 0.3181, 0.4168, 0.267], ["O", 0.8565, 0.2613, 0.569], ["Nb", 0.5529, 0.2562, 0.6618], ["Nb", 0.8299, 0.0209, 0.4658], ["O", 0.201, 0.0514, 0.4426], ["O", 0.4524, 0.6374, 0.747], ["Nb", 0.2482, 0.4921, 0.8017], ["Nb", 0.2438, 0.2171, 0.7372], ["Nb", 0.5334, 0.9797, 0.7605], ["O", 0.2807, 0.5939, 0.3409], ["O", 0.6982, 0.3324, 0.6196], ["Nb", 0.3903, 0.3901, 0.4118], ["O", 0.9554, 0.5283, 0.5602], ["O", 0.7297, 0.8483, 0.4319], ["Nb", 0.0406, 0.5526, 0.4812], ["O", 0.0643, 0.8601, 0.8225], ["Nb", 0.7535, 0.7883, 0.358], ["Nb", 0.7271, 0.2774, 0.7671], ["Nb", 0.895, 0.8313, 0.8548], ["O", 0.7392, 0.6529, 0.3134], ["O", 0.5698, 0.7106, 0.5118], ["O", 0.5825, 0.1418, 0.7185], ["O", 0.8568, 0.4178, 0.4777], ["O", 0.9462, 0.1114, 0.4054], ["O", 0.7203, 0.0974, 0.4336], ["O", 0.9398, 0.0954, 0.6261], ["Nb", 0.7526, 0.7373, 0.6447], ["O", 0.3421, 0.5556, 0.4328], ["O", 0.2321, 0.0459, 0.5387], ["O", 0.6374, 0.1963, 0.5198], ["Nb", 0.2954, 0.9795, 0.592], ["O", 0.9029, 0.7876, 0.3937], ["Nb", 0.8299, 0.9758, 0.7596], ["O", 0.9452, 0.8695, 0.9165], ["Nb", 0.6336, 0.1523, 0.379], ["Nb", 0.2193, 0.2264, 0.283], ["O", 0.6937, 0.6371, 0.5842], ["O", 0.6989, 0.3227, 0.3799], ["O", 0.3892, 0.4991, 0.6565], ["O", 0.9755, 0.9571, 0.4786], ["O", 0.414, 0.9555, 0.541], ["O", 0.1965, 0.6281, 0.5279], ["O", 0.2192, 0.3389, 0.3768], ["O", 0.4574, 0.2908, 0.6053], ["Nb", 0.3274, 0.3371, 0.6232], ["Nb", 0.4122, 0.5772, 0.3067], ["O", 0.7649, 0.7535, 0.7797], ["O", 0.2655, 0.3351, 0.7894], ["Nb", 0.4358, 0.686, 0.679], ["Nb", 0.3273, 0.0609, 0.382], ["O", 0.8128, 0.6303, 0.8457], ["Nb", 0.0401, 0.5535, 0.7266], ["O", 0.7, 0.9872, 0.5156], ["O", 0.7221, 0.4019, 0.8101], ["O", 0.7299, 0.0259, 0.8944], ["O", 0.0173, 0.5628, 0.6592], ["Nb", 0.0281, 0.0104, 0.6632], ["Nb", 0.9992, 0.2386, 0.5806], ["Nb", 0.5684, 0.6856, 0.8101], ["O", 0.5583, 0.7188, 0.3678], ["O", 0.2949, 0.6423, 0.2447], ["O", 0.4435, 0.0702, 0.6381], ["O", 0.4749, 0.8619, 0.7036], ["O", 0.8291, 0.8975, 0.6943], ["O", 0.9846, 0.1581, 0.5118], ["O", 0.5473, 0.7136, 0.2651], ["O", 0.6656, 0.3824, 0.7209], ["O", 0.1802, 0.2321, 0.5707], ["O", 0.4693, 0.4746, 0.3476], ["O", 0.0855, 0.4122, 0.4632], ["O", 0.5971, 0.7626, 0.643], ["O", 0.0385, 0.0813, 0.7358], ["O", 0.8284, 0.9449, 0.3251], ["O", 0.9177, 0.6107, 0.7555], ["O", 0.4731, 0.8425, 0.4523], ["O", 0.9109, 0.374, 0.7493], ["O", 0.187, 0.8763, 0.3875], ["O", 0.3722, 0.9352, 0.7869], ["O", 0.7192, 0.6151, 0.695], ["Nb", 0.5666, 0.5472, 0.5301], ["O", 0.4659, 0.0733, 0.3393], ["O", 0.4774, 0.0696, 0.4348], ["O", 0.2464, 0.1177, 0.3328], ["O", 0.9055, 0.9952, 0.8258], ["O", 0.996, 0.3474, 0.3558], ["O", 0.6576, 0.4416, 0.5265], ["Nb", 0.9174, 0.1589, 0.3406], ["O", 0.1809, 0.5071, 0.7369], ["O", 0.27, 0.2922, 0.4728], ["O", 0.2334, 0.1531, 0.2287], ["Nb", 0.1699, 0.8848, 0.7663], ["O", 0.6825, 0.7775, 0.8716], ["O", 0.1778, 0.7256, 0.7518], ["O", 0.2925, 0.6666, 0.6383], ["O", 0.1948, 0.043, 0.6365], ["Nb", 0.7679, 0.3707, 0.5437], ["O", 0.1711, 0.2377, 0.671], ["O", 0.7456, 0.1288, 0.3274], ["O", 0.425, 0.2526, 0.4053], ["O", 0.0721, 0.8826, 0.7119], ["O", 0.0363, 0.7293, 0.4807], ["O", 0.1138, 0.4196, 0.6018], ["O", 0.5432, 0.5249, 0.4529], ["O", 0.1117, 0.4391, 0.8412], ["O", 0.9325, 0.8508, 0.6206], ["O", 0.2742, 0.0874, 0.7641], ["Nb", 0.0515, 0.859, 0.4363], ["Nb", 0.1355, 0.6028, 0.5957], ["Nb", 0.5123, 0.7098, 0.4434], ["O", 0.0335, 0.1791, 0.2861], ["H", 0.5239, 0.7586, 0.2393], ["H", 0.2313, 0.6576, 0.2635], ["H", 0.7219, 0.5633, 0.322], ["H", 0.244, 0.579, 0.2177], ["H", 0.8223, 0.0677, 0.8823], ["H", 0.688, 0.0619, 0.8716], ["H", 0.6851, 0.8613, 0.8848], ["H", 0.8155, 0.5614, 0.8661]]}, "definitions": "The barrier for holes is the channel's valence edge less the insulator's, and that for electrons is the insulator's conduction edge less the channel's. By our own rule, the glass's valence edge passes over one filled level for every 20 anions, which in oxides usually puts it 0.2 to 0.7 eV under the highest, and with nitrogen can put it further. Its conduction edge passes over up to as many empty levels that are spread over fewer than ten atoms.", "run_times": ["r²SCAN and HSE06 on the channel in our DFT code, 2 runs (3 to 12 atoms): 24 to 45 s each on 16 vCPUs (AMD EPYC, Intel Xeon).", "melt, quench and vibrations of the glass with PET-MAD, 6 runs (98 atoms): 1,696 to 1,790 s each on 4 vCPUs (Intel Xeon).", "r²SCAN relaxation of the glass in our DFT code, 6 runs (98 atoms): 217 to 749 s each on 16 vCPUs (AMD EPYC, Intel Xeon).", "levels of the glass in our DFT code, once with HSE06 and twice with dielectric-dependent PBE0, 6 runs (98 atoms): 242 to 459 s each on 16 vCPUs (AMD EPYC).", "melt and quench of the film with PET-MAD, 16 runs (131 atoms): 1,383 to 2,954 s each on 4 vCPUs (AMD EPYC, Intel Xeon).", "relaxation of the sheet on the film with PET-MAD and D3, 16 runs (167 atoms): 386 to 960 s each on 4 vCPUs (AMD EPYC, Intel Xeon).", "r²SCAN+rVV10 relaxation of the stack in our DFT code, 16 runs (167 atoms): 91 to 175 s each on 16 vCPUs (AMD EPYC, Intel Xeon)."]}